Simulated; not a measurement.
{"material": "amorphous TiO₂", "defect": "Br in place of O", "method": "These results are calculated by density functional theory, in the hybrid HSE06 unless a key names another functional. The film is modelled by 6 periodic cells, with no surface, which were chosen from 8 for a low energy and a wide gap. First the learned potential PET-MAD-S 1.6 quenched them from the melt at about 50 K/ps, with springs to keep hot anions from pairing. r²SCAN then aged each by keeping whichever of over 100 local disturbances lowered it, and r²SCAN+rVV10 relaxed it to zero stress. Plain r²SCAN then relaxed its atoms once more. Each site is a random O atom of a cell. The film only relaxes about the defect, and isn't melted or annealed with it, so an impurity that was there during growth may be bonded otherwise. Our plane-wave PAW DFT code relaxed each charge at fixed volume and spin, first in r²SCAN (500 eV) from distorted starts and from the neighbouring charges' structures, and then in HSE06 (450 eV) from the best of those, at Γ. Spin–orbit coupling and zero-point motion are left out. Charged cells have Kumagai and Oba's correction, and vertical levels that of Gake et al., both in our own code, with the film's dielectric constants from perturbation theory in r²SCAN, at Γ in one to three of its cells.", "known_error": "In our tests, mostly on vacancies, H and main-group guests in oxides and nitrides, a site's thermodynamic level in HSE06 moved by 0.05 eV in VASP at the same structures (root mean square), by 0.2 in a cell four times as large, and by 0.2 with 60% more starts, which moved a mean of six sites by 0.1. Most hardly moved, and a few by 1 eV or more. Those starts moved HSE06's vertical levels by 0.4 eV, and formation energies in both HSE06 and r²SCAN by 0.2, apart from two sites in Si₃N₄. Where we compared them, HSE06's gaps of such cells lay from about 1.5 eV under measured ones (SiO₂ and AlN) to about 1 over (Nb₂O₅), so whether a level near an edge is in a real film's gap isn't settled.", "check_against_measurements": "In HSE06, eleven vertical levels in amorphous oxides were 0.9 eV from measured absorption, photoemission and detrapping energies (root mean square), which misses our bar of 0.6, though an absorption also has the attraction that these leave out. The error in a change was 1.2 eV, against 2.1 for predicting none. HSE06's thermodynamic levels in two silicate glasses failed against redox potentials in melts: under 80% of pairs were in order, and changes were worse than predicting none. A melt compensates each charge and these cells don't, and the errors follow the defect's charge, by about 1 eV for each unit.", "definitions": "A level is the Fermi level at which two relaxed charges are equal in energy, whatever barrier lies between them. A vertical level keeps the atoms of its first charge, and has no attraction between electron and hole. Each method's edges are its own highest filled and lowest empty levels of the same cell with nothing added. They can be tail states, and they and the film's own traps can lie on the miscoordinated atoms that a fast quench leaves. U is the level at which a charge gains an electron less that at which it loses one. It is given only at sites where every carrier is on or beside the defect, so its mean needn't be the difference of the mean levels. A carrier counts as spread if under about half of it lies in a sphere of 15 atoms' volume. So small a cell can't hold a shallow, hydrogen-like state. A state with no unpaired electron is spin-restricted. Each method has its own state of each charge, which is the lowest that it found, except that one with a spread carrier has to be 0.7 eV lower to count, and one with a carrier trapped elsewhere 0.5 eV. Charges that weren't tried can be lower, as the film itself can trap further carriers. A bond is any contact within 0.45 Å of the covalent radii's sum that no third atom bridges at over 80°. Formation energies have the Fermi level at the method's own valence edge, and exchange atoms with solid Br₂ and O₂ molecules. They leave out what the glass itself gained, where undoing the defect shows a gain. An atom's spin or share is that in its Voronoi cell.", "charges_tried": ["+1", "0", "−1"], "site": "2 of 6", "place_angstrom": [8.39, 5.83, 3.86], "bonds_of_the_O_that_was_there_in_r2scan": "Ti at 1.95, Ti at 1.96, Ti at 1.99 Å", "the_host_cells_atoms_by_number_of_bonds_in_r2scan": {"O": {"2": 16, "3": 46, "4": 10}, "Ti": {"5": 8, "6": 26, "7": 2}}, "structure_before_relaxing_made_from_the_r2scan_host": {"lattice_angstrom": [[10.793, -0.065, -0.27], [-0.067, 10.968, -0.284], [-0.276, -0.288, 10.715]], "positions_angstrom": {"O1": [7.68, 6.9, 1.8], "O2": [7.91, 8.21, 5.47], "O3": [10.62, 1.47, -0.19], "O4": [2.48, 8.18, 9.56], "O5": [7.06, 0.1, 5.81], "O6": [9.34, 9.24, 10.44], "O7": [0.48, 2.34, 2.52], "O8": [8.64, 2.74, 4.87], "O9": [9.69, 10.28, 5.7], "O10": [10.11, 0.92, 4.14], "O11": [2.57, 9.88, 7.36], "O12": [8.84, 8.46, 7.78], "O13": [8.07, 4.98, 10.7], "O14": [4.33, 8.24, 6.93], "O15": [4.32, 9.82, 9.29], "O16": [4.97, 2.05, 4.67], "O17": [9.86, 8.01, 3.84], "O18": [8.25, 10.81, 8.24], "O19": [2.88, 0.3, 4.16], "O20": [3.62, 3.24, 7.32], "O21": [2.43, 6.11, 8.13], "O22": [8.29, 9.58, 2.93], "O23": [10.29, 6.23, 5.7], "O24": [3.7, 8.66, 4.06], "O25": [3.19, 6.56, 1.28], "O26": [7.42, 1.4, 3.32], "O27": [0.3, 3.58, 5.52], "O28": [8.16, 3.48, 1.76], "O29": [2.38, 2.29, 10.95], "O30": [8.43, 4.74, 6.47], "O31": [6.6, 2.62, 6.76], "O32": [1.12, 6.57, 0.01], "O33": [5.7, 4.17, 8.3], "O34": [7.05, 7.51, 9.61], "O35": [1.03, 5.68, 3.93], "O36": [1.36, 1.11, 6.26], "O37": [6.39, 9.19, 7.71], "O38": [5.96, 7.65, 3.84], "O39": [5.81, 10.2, 2.46], "O40": [5.01, 2.38, 9.98], "O41": [9.69, 2.17, 7.36], "O42": [9.18, 0.67, 1.75], "O43": [7.97, 2.4, 9.58], "O44": [7.0, 10.34, -0.1], "O45": [4.77, 6.48, 9.31], "O46": [5.75, 0.61, 8.55], "O47": [2.72, 3.16, 4.46], "O48": [0.59, 8.34, 7.14], "O49": [1.73, 4.38, 1.92], "O50": [5.93, 4.85, 0.42], "O51": [4.22, 0.58, 0.74], "O52": [0.42, 10.17, 2.49], "O53": [2.4, 7.18, 5.72], "O54": [1.58, -0.3, 0.36], "O55": [0.13, 0.1, 8.54], "O56": [4.55, 3.57, 2.22], "O57": [5.46, 7.79, 1.02], "O58": [10.3, 5.99, 1.4], "O59": [1.02, 9.45, 4.84], "O60": [9.71, 6.04, 8.53], "O61": [3.93, 5.65, 4.1], "O62": [3.25, 9.34, 1.69], "O63": [4.84, 5.87, 6.65], "O64": [3.21, 4.57, 9.9], "O65": [4.19, 0.79, 6.79], "O66": [9.92, 4.03, 3.16], "O67": [1.45, 7.81, 3.03], "O68": [10.62, 3.69, 10.07], "O69": [6.11, 4.32, 4.86], "O70": [7.11, 6.44, 7.26], "O71": [6.73, 1.64, 0.95], "Ti72": [6.8, 1.71, 5.08], "Ti73": [9.37, 1.26, 8.88], "Ti74": [3.12, 1.49, 5.43], "Ti75": [2.88, 6.72, -0.52], "Ti76": [1.0, 2.9, 0.78], "Ti77": [0.69, 7.38, 4.84], "Ti78": [9.46, 4.66, 4.98], "Ti79": [4.55, 10.14, 7.52], "Ti80": [5.34, 11.38, 10.14], "Ti81": [0.75, 10.3, 6.89], "Ti82": [3.88, 4.9, 8.06], "Ti83": [4.17, 7.09, 5.09], "Ti84": [10.0, 9.93, 3.7], "Ti85": [7.85, 7.73, 3.62], "Ti86": [5.73, 7.37, 8.01], "Ti87": [4.15, 3.65, 0.41], "Ti88": [9.19, 2.19, 3.0], "Ti89": [4.51, 3.84, 3.96], "Ti90": [1.5, 6.31, 1.97], "Ti91": [8.02, 9.75, 6.44], "Ti92": [6.54, 4.63, 6.6], "Ti93": [3.15, 10.07, -0.01], "Ti94": [9.02, 6.75, 7.08], "Ti95": [10.62, 10.78, 0.53], "Ti96": [1.13, 3.84, 3.64], "Ti97": [7.22, 3.37, 0.14], "Ti98": [9.9, 5.3, 10.18], "Ti99": [4.94, 8.68, 2.54], "Ti100": [7.38, 0.04, 2.01], "Ti101": [5.18, 2.3, 7.91], "Ti102": [2.29, 7.95, 7.55], "Ti103": [6.54, 6.63, 0.21], "Ti104": [10.45, 1.89, 5.76], "Ti105": [2.18, 9.62, 3.31], "Ti106": [7.88, 9.18, 9.34], "Ti107": [8.73, 5.3, 2.02], "Br108": [8.39, 5.83, 3.86]}}, "gap_in_hse06_ev": 4.27, "gap_in_r2scan_ev": 3.01, "levels": [{"charges": "+1/0", "above_valence_edge_in_hse06_ev": 3.69, "below_conduction_edge_in_hse06_ev": 0.58, "above_valence_edge_in_r2scan_ev": 2.85, "notes_on_hse06": ["Here the spin changes on the atoms beside the Br, and hardly on the Br itself."]}, {"charges": "0/−1", "above_valence_edge_in_hse06_ev": 3.66, "below_conduction_edge_in_hse06_ev": 0.61, "above_valence_edge_in_r2scan_ev": 3.06, "notes_on_hse06": ["Here a carrier lies mainly on the film's atoms beyond the defect's first neighbours at charge −1, in a trap that the film has anyway or that the defect made."]}, {"charges": "+1/−1", "above_valence_edge_in_hse06_ev": 3.68, "below_conduction_edge_in_hse06_ev": 0.6, "above_valence_edge_in_r2scan_ev": 2.96, "notes_on_hse06": ["Here a carrier lies mainly on the film's atoms beyond the defect's first neighbours at charge −1, in a trap that the film has anyway or that the defect made."]}], "vertical_levels": [{"from_charge": "0", "to_charge": "+1", "above_valence_edge_in_hse06_ev": 2.76, "below_conduction_edge_in_hse06_ev": 1.51}], "states_in_hse06": [{"charge": "+1", "unpaired_electrons": 0, "lowest_of_the_charges_tried_at_fermi_levels": "below 3.68 eV", "formation_energy_in_r2scan_ev": 1.43, "correction_included_in_hse06_ev": 0.17, "bonds_of_the_added_Br": "Ti at 2.53, Ti at 2.57, Ti at 2.61 Å", "unpaired_electrons_tried_in_either_method": [0], "starts": {"HSE06": 1, "r²SCAN": 7}, "largest_force_ev_per_angstrom": 0.031, "relaxed_positions_of_atoms_that_moved_over_0.15_angstrom": {"O1": [7.66, 7.05, 1.62], "O2": [7.46, 8.73, 5.08], "O4": [2.62, 8.13, 9.69], "O5": [7.08, 0.31, 5.82], "O7": [0.33, 2.44, 2.5], "O8": [8.48, 2.8, 4.8], "O12": [8.74, 8.46, 7.54], "O13": [8.34, 5.15, 10.62], "O16": [4.86, 1.92, 4.6], "O17": [9.73, 8.08, 3.93], "O20": [3.61, 3.27, 7.5], "O22": [8.49, 9.77, 2.72], "O24": [3.58, 8.55, 4.01], "O25": [3.36, 6.71, 1.73], "O27": [0.27, 3.39, 5.57], "O28": [8.31, 3.52, 1.65], "O30": [8.48, 4.62, 6.7], "O32": [1.49, 6.52, 0.19], "O34": [7.08, 7.53, 9.44], "O38": [5.63, 7.39, 3.69], "O39": [6.17, 9.48, 2.4], "O42": [9.14, 0.78, 1.63], "O45": [4.85, 6.46, 9.17], "O48": [0.57, 8.3, 7.31], "O50": [6.21, 4.87, 0.38], "O57": [5.21, 7.62, 0.66], "O60": [9.9, 6.21, 8.61], "O61": [3.8, 5.51, 4.27], "O64": [3.4, 4.7, 10.13], "O66": [9.88, 4.14, 3.3], "O67": [1.29, 7.82, 3.04], "O68": [10.76, 3.77, 10.07], "O69": [5.95, 4.04, 4.98], "O70": [7.15, 6.48, 7.05], "Ti72": [6.7, 1.89, 5.01], "Ti75": [3.44, 6.88, -0.2], "Ti78": [9.53, 4.41, 5.23], "Ti83": [4.02, 7.03, 5.13], "Ti85": [7.46, 8.3, 3.36], "Ti86": [5.78, 7.38, 7.85], "Ti90": [1.63, 6.27, 2.09], "Ti91": [7.88, 9.94, 6.38], "Ti98": [10.26, 5.45, 10.21], "Ti99": [4.73, 8.27, 2.41], "Ti103": [6.66, 6.64, 0.08], "Ti104": [10.47, 1.61, 5.78], "Ti107": [8.78, 5.41, 1.75], "Br108": [7.73, 5.78, 4.02]}}, {"charge": "0", "unpaired_electrons": 1, "carriers": "on or beside the defect", "formation_energy_in_r2scan_ev": 4.29, "bonds_of_the_added_Br": "Ti at 2.50, Ti at 2.54, Ti at 2.59 Å", "atoms_with_most_spin": [{"atom": "Ti78", "spin": 0.82, "from_the_added_atom_angstrom": 2.5, "bonds": "O at 1.90, O at 1.97, O at 2.02, O at 2.06, O at 2.06, Br at 2.54 Å"}], "other_minima": [{"uncorrected_energy_over_this_in_hse06_ev": -0.18, "unpaired_electrons": 1, "carriers": "some trapped elsewhere in the film"}, {"uncorrected_energy_over_this_in_hse06_ev": 0.14, "unpaired_electrons": 1}], "unpaired_electrons_tried_in_either_method": [1], "starts": {"HSE06": 3, "r²SCAN": 11}, "largest_force_ev_per_angstrom": 0.027, "relaxed_positions_of_atoms_that_moved_over_0.15_angstrom": {"O1": [7.67, 7.03, 1.61], "O2": [7.47, 8.72, 5.08], "O4": [2.63, 8.16, 9.72], "O5": [7.04, 0.27, 5.84], "O12": [8.72, 8.45, 7.55], "O13": [8.33, 5.07, 10.64], "O16": [4.88, 1.93, 4.62], "O17": [9.72, 8.06, 3.9], "O20": [3.59, 3.28, 7.52], "O22": [8.5, 9.75, 2.71], "O24": [3.58, 8.54, 4.03], "O25": [3.36, 6.71, 1.73], "O27": [0.34, 3.35, 5.5], "O28": [8.29, 3.48, 1.66], "O30": [8.45, 4.69, 6.77], "O32": [1.48, 6.54, 0.21], "O34": [7.1, 7.51, 9.45], "O38": [5.64, 7.37, 3.69], "O39": [6.17, 9.47, 2.41], "O42": [9.14, 0.76, 1.63], "O48": [0.6, 8.38, 7.41], "O50": [6.19, 4.86, 0.38], "O51": [4.36, 0.53, 0.85], "O53": [2.25, 7.19, 5.81], "O57": [5.21, 7.62, 0.67], "O60": [9.89, 6.23, 8.67], "O61": [3.76, 5.5, 4.28], "O64": [3.39, 4.71, 10.15], "O68": [10.81, 3.76, 10.07], "O69": [5.95, 4.09, 4.99], "O70": [7.09, 6.53, 7.0], "Ti75": [3.43, 6.88, -0.2], "Ti77": [0.53, 7.35, 4.81], "Ti78": [9.53, 4.43, 5.23], "Ti83": [3.98, 7.0, 5.15], "Ti85": [7.48, 8.28, 3.36], "Ti86": [5.76, 7.41, 7.86], "Ti90": [1.62, 6.27, 2.1], "Ti91": [7.93, 9.9, 6.39], "Ti94": [9.05, 6.64, 7.19], "Ti98": [10.26, 5.43, 10.23], "Ti99": [4.74, 8.26, 2.43], "Ti103": [6.66, 6.63, 0.09], "Ti104": [10.43, 1.68, 5.73], "Ti107": [8.79, 5.35, 1.78], "Br108": [7.75, 5.79, 4.02]}}, {"charge": "−1", "unpaired_electrons": 2, "carriers": "some trapped elsewhere in the film", "lowest_of_the_charges_tried_at_fermi_levels": "above 3.68 eV", "formation_energy_in_r2scan_ev": 7.35, "correction_included_in_hse06_ev": -0.09, "bonds_of_the_added_Br": "Ti at 2.52, Ti at 2.59, Ti at 2.60 Å", "atoms_with_most_spin": [{"atom": "Ti88", "spin": 0.8, "from_the_added_atom_angstrom": 4.0, "bonds": "O at 2.01, O at 2.04, O at 2.07, O at 2.10, O at 2.13, O at 2.13, O at 2.14 Å"}, {"atom": "Ti104", "spin": 0.47, "from_the_added_atom_angstrom": 5.0, "bonds": "O at 1.84, O at 1.90, O at 1.91, O at 2.02, O at 2.12, O at 2.46 Å"}, {"atom": "Ti78", "spin": 0.41, "from_the_added_atom_angstrom": 2.6, "bonds": "O at 1.89, O at 1.89, O at 1.98, O at 1.98, O at 2.01, Br at 2.59 Å"}], "other_minima": [{"uncorrected_energy_over_this_in_hse06_ev": 0.25, "unpaired_electrons": 0}], "unpaired_electrons_tried_in_either_method": [0, 2], "starts": {"HSE06": 2, "r²SCAN": 22}, "largest_force_ev_per_angstrom": 0.021, "relaxed_positions_of_atoms_that_moved_over_0.15_angstrom": {"O1": [7.65, 7.03, 1.63], "O2": [7.43, 8.69, 5.09], "O4": [2.63, 8.15, 9.69], "O5": [7.0, 0.24, 5.86], "O6": [9.39, 9.29, 10.29], "O12": [8.72, 8.42, 7.53], "O13": [8.34, 5.16, 10.63], "O16": [4.87, 1.91, 4.62], "O17": [9.73, 8.04, 3.95], "O20": [3.58, 3.28, 7.5], "O22": [8.51, 9.71, 2.7], "O24": [3.6, 8.56, 4.01], "O25": [3.37, 6.72, 1.71], "O26": [7.33, 1.24, 3.3], "O28": [8.3, 3.56, 1.63], "O30": [8.47, 4.65, 6.76], "O32": [1.49, 6.55, 0.19], "O34": [7.1, 7.5, 9.44], "O38": [5.61, 7.35, 3.69], "O39": [6.17, 9.45, 2.41], "O42": [9.17, 0.68, 1.57], "O45": [4.84, 6.47, 9.17], "O47": [2.65, 3.03, 4.44], "O50": [6.18, 4.86, 0.36], "O51": [4.38, 0.51, 0.85], "O57": [5.22, 7.62, 0.65], "O58": [10.42, 6.08, 1.43], "O60": [9.92, 6.21, 8.62], "O61": [3.79, 5.47, 4.28], "O64": [3.38, 4.71, 10.12], "O66": [9.87, 4.2, 3.28], "O68": [10.79, 3.78, 10.09], "O69": [5.95, 4.04, 4.99], "O70": [7.11, 6.49, 7.02], "Ti74": [2.98, 1.4, 5.43], "Ti75": [3.42, 6.89, -0.22], "Ti77": [0.53, 7.38, 4.81], "Ti78": [9.53, 4.35, 5.22], "Ti83": [4.04, 6.99, 5.11], "Ti85": [7.47, 8.27, 3.37], "Ti86": [5.77, 7.39, 7.84], "Ti89": [4.41, 3.7, 3.99], "Ti90": [1.62, 6.29, 2.1], "Ti91": [7.94, 9.9, 6.38], "Ti94": [9.07, 6.62, 7.15], "Ti98": [10.26, 5.46, 10.22], "Ti99": [4.74, 8.26, 2.41], "Ti103": [6.67, 6.62, 0.08], "Ti104": [10.3, 1.76, 5.7], "Ti107": [8.8, 5.4, 1.79], "Br108": [7.72, 5.77, 4.03]}}]}